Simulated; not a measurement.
{"formula": "HgZnTe2", "space_group": "I-42d", "property": "quasiparticle band gap", "method": {"name": "G₀W₀ from r²SCAN, without phonons or spin–orbit coupling, but for the values that name the coupling", "program": "dft", "known_error": "In our tests on 16 semiconductors with heavy atoms, none an oxide, G₀W₀ from r²SCAN missed the measured band gap by 0.2 eV on average without spin–orbit coupling, and by 0.13 with it."}, "notes": ["For the gap with spin–orbit coupling, each band edge is moved as the coupling moves it in r²SCAN.", "The DFT code gives the quasiparticle levels, and our own scripts extrapolate them in plane waves and k-points and interpolate them onto a denser mesh of k-points.", "The remaining notes are on the crystal's structure and ground state.", "The ground state's two gaps alone don't show whether spin–orbit coupling has inverted the bands."], "values": {"band_gap_eV": 1.11, "gap_type": "direct", "valence_top_at": "Γ", "conduction_bottom_at": "Γ", "least_direct_gap_eV": 1.11, "numerical_error_eV": 0.07, "quasiparticle_weight_at_valence_top": 0.75, "quasiparticle_weight_at_conduction_bottom": 0.77, "gap_between_the_same_states_in_r²SCAN_eV": 0.62, "gap_between_the_same_states_with_bare_exchange_eV": 5.8, "band_gap_with_spin_orbit_eV": 0.86, "least_direct_gap_with_spin_orbit_eV": 0.86}, "structure": {"cell": {"a": 6.312, "c": 12.513}, "sites": [["Hg", "4a", 0, 0, 0], ["Zn", "4b", 0, 0, 0.5], ["Te", "8d", 0.2757, 0.25, 0.125]], "relaxed_in": "r²SCAN+rVV10", "starting_structure": "a calculated one from the Open Quantum Materials Database"}, "ground_state": {"method": "r²SCAN+rVV10", "program": "dft", "energy_above_hull_meV_per_atom": 3, "band_gap_eV": 0.59, "band_gap_with_spin_orbit_eV": 0.34, "magnetic_order": "none"}, "notes_on_the_results": {"notes": ["G₀W₀ starts from r²SCAN without rVV10, whose gap on this structure is 0.62 eV.", "On 75 k-points, with the screening and the empty bands cut off at 100 eV, G₀W₀'s gap is an unconverged 1.07 eV. Extrapolating the mesh, from 32 and 75 points, changes that by +0.06 eV. Extrapolating the basis, by runs with harder PAW files and cutoffs of up to 260 eV on a coarser mesh, and by a remainder that is fitted to higher cutoffs in small cells, changes it by −0.02 eV. The numerical error is about ±0.07 eV, mostly from the k-mesh.", "With the coupling, r²SCAN's least direct gap is 0.37 eV. Its bands are taken not to be inverted, since the states on the gap's two sides don't exchange their weights on the elements."]}, "run_times": {"this_property": ["G₀W₀@r²SCAN quasiparticle energies with their ground state, 4 runs (8 atoms): from 12 s (4 k-points, 630 bands, 100 eV screening cutoff) to 64 s (32 k-points, 630 bands, 100 eV screening cutoff) on 4 vCPUs (AMD EPYC), summing to 2.4 min.", "G₀W₀@r²SCAN quasiparticle energies with their ground state, 2 runs (8 atoms): 44 s (75 k-points, 630 bands, 100 eV screening cutoff) and 44 s (4 k-points, 2,445 bands, 260 eV screening cutoff) on 16 vCPUs (AMD EPYC).", "r²SCAN+rVV10 single point with band energies (8 atoms, 5×5×5 k-mesh, bands at 15 k-points): 12 s on 4 vCPUs (AMD EPYC).", "r²SCAN single point, 2 runs (8 atoms): 8 s (36 k-points) and 12 s (147 k-points) on 4 vCPUs (AMD EPYC).", "r²SCAN single point with band energies, 3 runs (8 atoms): from 11 s (75 k-points, bands at 6 k-points) to 24 s (5×5×5 k-mesh, bands at 61 k-points) on 4 vCPUs (AMD EPYC), summing to 47 s.", "r²SCAN+SOC single point with band energies (8 atoms, 75 k-points, with a search for the band edges over many further k-points): 19 s on 16 vCPUs (AMD EPYC).", "r²SCAN+SOC single point with band energies (8 atoms, 75 k-points, bands at 6 k-points): 32 s on 4 vCPUs (AMD EPYC).", "Together these used 46 vCPU-minutes."]}}